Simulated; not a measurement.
{"step": "MoCp(CO)2(NO)* → MoCp(CO)(NO)* + CO*", "covered_by": "O*, 20 in the cell, or 11.4 a nm²", "abbreviations": {"Cp": "cyclopentadienyl, C5H5"}, "face": "Mo(110)", "about": "Part of a network of reactions for the thermal atomic layer deposition of Mo on itself. The slab was cut from the crystal at rev-vdW-DF2's lattice (a = 3.149 Å), and is 6.7 Å thick, with its lowest 50% of atoms held. In rev-vdW-DF2's tests of this slab with Cl, CO and an adatom, a finer k-mesh than the energies' moved an energy of adsorption by up to 0.03 eV (1.5%), a wider cell (where the site was the same) by 0.02 eV (0.8%), and more held layers by 0.02 eV (0.9%), where the percentages are of those energies' mean size. ", "method": "Plane-wave PAW DFT in our DFT code. rev-vdW-DF2 made the structures and vibrations, from starts that learned potentials proposed, and r²SCAN+rVV10, optB88-vdW and RPBE are single points on those structures. optB88-vdW is close kin to rev-vdW-DF2, so their agreement shows little. RPBE has no dispersion, so it binds large fragments too weakly, to the slab and to each other. A star marks what is adsorbed. Energies are electronic, with no zero-point energy unless they say so. PET-MAD ran with D3 dispersion. The slab is Mo100, with its lowest 50 atoms held, in a cell of 1.75 nm² by 25 Å, with a dipole correction. Its k-mesh is 2×2 shifted for structures and 3×3 for energies, which are extrapolated from a Gaussian smearing of 0.2 eV. Each energy had a search for lower electronic states. rev-vdW-DF2's also tested for a magnet, and the other methods have spin only where it found one. In a bond or a structure the slab's atoms are marked (s) and the layer's (l), and z is from the slab's highest atom under the layer alone. Atoms count as bonded within 1.22 times the sum of their covalent radii plus 0.1 Å, and hollows of different stacking aren't told apart. Wavenumbers are with the slab held still, so by the reduced mass the stretch of a bond to one of its atoms is too low, by up to about half where that atom is much the lighter. The layer is held still too, so the stretch of a heavy atom's bond to one of its light atoms can be several times too low. The layer's copies are spectators, and whatever the equation names is added to them. Every structure has that same count, which stay whole on the slab but are arranged anew, and its energy is taken against the layer alone, as its own search arranged it, which needn't be the lowest way. What is added can squeeze the spectators into the rest of a small cell, which can cost more than on a wide face at this coverage. Only a metal atom that is added, bare or in a complex, may bond to spectators, and not if one of its ligands is their like. Any other bond to one counts as another species, and so as another step. Whether such a layer would form, or last at a process's temperature, isn't tested here. Each reactant and product is at its lowest found, in a cell of its own with the whole layer. But MoCp(CO)2(NO)* was sought by landing the free molecule, so a lower form may lie behind a barrier. A path may pass through such a form, and the values still count from the given one.", "the_layer_alone_in_rev-vdW-DF2": {"copies_by_their_bonds": {"O to 3 Mo": 16, "O to 4 Mo": 4}}, "search": "The learned potential PET-MAD began 18 scans and 40 guesses with the bonds half made, tried tops in 64 further arrangements of the spectators, and refined the lowest. DFT tried 2 of its lowest paths, and a lower one may exist. Moves between sites, of the spectators too, are taken to be faster than the step.", "known_errors": ["Against 15 barriers of small molecules on Ru, Rh, Ir and NiAl, derived from measurements (three are those of functionals that match molecular beams, one of them RPBE), the mean absolute error was 0.41 eV (46% of the mean size) in rev-vdW-DF2, 0.50 (55%) in r²SCAN+rVV10, 0.35 (39%) in optB88-vdW and 0.16 (18%) in RPBE. On average rev-vdW-DF2 put the 7 from the gas 0.56 eV (77%) too low, the 5 splittings on the surface 0.29 eV (31%) too low and the 3 recombinations 0.28 eV (22%) too high. In rev-vdW-DF2, 29 differences between them of over 0.2 eV (0.87 on average) were 58% off, and 86% had the right sign. So rev-vdW-DF2 missed our pass mark (0.2 eV and 25%, with differences under 50% off and 85% right in sign). RPBE met it. Trends between faces are barely tested. No measured case had a halogen, a precursor or a large ligand, or was on Mo or a silicide.", "In all 26 whole reactions that were checked against tabulated enthalpies (of metal halides, carbonyls and RuO₄), all four methods put the way from the gaseous precursor to the film too far uphill, by a mean 1.6 to 1.9 eV a molecule (47% to 57% of the mean size). Their spread doesn't show this error, and how it's shared among the steps is unknown.", "That check is of clean faces. Among spectators only two values were checked, water's binding among O on Ru and CO's barrier to burning among O on Rh (with 0.44 of a layer, against the measured 0.5), and the mean absolute error was 0.18 eV (20% of the mean size) in rev-vdW-DF2, 0.33 (37%) in r²SCAN+rVV10, 0.18 (21%) in optB88-vdW and 0.27 (30%) in RPBE. These are too few for a pass.", "A lower arrangement may exist. A fragment that is no step's reactant has seldom had such a start.", "Of 161 random states and tops on covered faces, a search twice as long from another seed found one lower by over 0.1 eV for 29 (18%), by 1.12 eV at most, and only a higher one for 25. It found one for 1 of the 2 that had none.", "In 14 random cases with no spin in the narrower cells, VASP's r²SCAN+rVV10 gave the saddles' heights over their two ends within 0.008 eV of this program's on average (1.0% of their mean size), and 0.04 eV at worst."], "outcome": "The top is a saddle that was converged on DFT's forces, with a negative curvature along its mode. DFT relaxations from its two sides gave the structures before and after it. Those could stop at 0.05 eV/Å, so either may be a shelf and no true minimum.", "top_above_the_reactants_eV": {"covered": {"rev-vdW-DF2": 1.1, "r²SCAN+rVV10": 1.12, "optB88-vdW": 1.21}, "clean": {"rev-vdW-DF2": 0.55, "r²SCAN+rVV10": 0.54, "optB88-vdW": 0.53, "RPBE": 0.59}}, "top_above_the_free_molecule_eV": {"covered": {"rev-vdW-DF2": -1.93, "r²SCAN+rVV10": -2.46, "optB88-vdW": -1.79, "RPBE": 1.19, "range": "3.65 eV, 198% of their mean size (0.67 eV without RPBE)", "signs": "differ, but only by RPBE's"}, "clean": {"rev-vdW-DF2": -5.59, "r²SCAN+rVV10": -6.23, "optB88-vdW": -5.42, "RPBE": -2.91}}, "top_above_the_products_eV": {"covered": {"rev-vdW-DF2": 1.89, "r²SCAN+rVV10": 2.03, "optB88-vdW": 1.76, "RPBE": 2.08, "range": "0.32 eV, 16% of their mean size (0.27 eV without RPBE)"}, "clean": {"rev-vdW-DF2": 0.59, "r²SCAN+rVV10": 0.66, "optB88-vdW": 0.61, "RPBE": 0.77}}, "reaction_energy_eV": {"covered": {"rev-vdW-DF2": -0.79, "r²SCAN+rVV10": -0.91, "optB88-vdW": -0.55, "signs": "agree"}, "clean": {"rev-vdW-DF2": -0.04, "r²SCAN+rVV10": -0.13, "optB88-vdW": -0.08, "RPBE": -0.17}}, "rise_of_the_top_from_the_clean_face_eV": {"rev-vdW-DF2": 3.66, "r²SCAN+rVV10": 3.77, "optB88-vdW": 3.63, "RPBE": 4.11, "range": "0.48 eV, 13% of their mean size (0.14 eV without RPBE)", "signs": "agree"}, "entrance": "PET-MAD pressed the molecule through the layer onto the slab and lifted it off in several ways, and DFT relaxed only the highest point of the lowest one or two, with the height of its centre held and springs that keep its bonds from stretching far, which can raise it. A point whose layer then moved by over 0.8 Å is passed over, so the easiest way in may be lower. It lay 3.3 Å from the slab, and at -0.59 eV against the free molecule in rev-vdW-DF2. So no clear barrier over the gas was seen, but the potential may hide one further in.", "rates": {"about": "By transition-state theory, at kT/h over the highest in free energy of the top and the two sides, with no tunnelling, diffusion or count of equivalent paths. Where two fragments meet, a constant is per site, and is to be multiplied by both coverages. The adsorbate's atoms vibrate harmonically on a rigid slab, with imaginary modes and those under 50 cm⁻¹ raised to that, which understates the entropy of what is loosely bound. They leave out the layer's own vibrations and the entropy of its arrangements.", "°C": [200, 300, 400], "forward": {"rev-vdW-DF2_zero_point_change_to_the_top_eV": -0.01, "rev-vdW-DF2_prefactor_over_the_top_at_300_°C_per_s": "9.1e+11", "log10_rate_constant_per_s": {"rev-vdW-DF2": [0.4, 2.4, 3.9], "r²SCAN+rVV10": [0.2, 2.3, 3.7], "optB88-vdW": [-0.8, 1.5, 3.0], "RPBE": [-1.5, 0.8, 2.5], "range": [1.9, 1.6, 1.4], "range_without_RPBE": [1.2, 0.9, 0.9]}}, "backward": {"rev-vdW-DF2_zero_point_change_to_the_top_eV": 0.01, "rev-vdW-DF2_prefactor_over_the_top_at_300_°C_per_s": "8.4e+12", "log10_rate_constant_per_s": {"rev-vdW-DF2": [-7.4, -3.8, -1.3], "r²SCAN+rVV10": [-8.8, -5.0, -2.3], "optB88-vdW": [-6.0, -2.6, -0.3], "RPBE": [-9.4, -5.5, -2.7], "range": [3.4, 2.9, 2.4], "range_without_RPBE": [2.8, 2.4, 2.0]}}, "from_the_gas": {"about": "Of an ideal gas that is trapped at every collision, and then either leaves or takes this step, on 15 sites a nm². It assumes a free way to where the path begins, which may be a ready hole in the layer, so the real chance may be orders of magnitude lower.", "collisions_per_site_and_s_at_10_Pa": [5100.0, 4700.0, 4300.0], "log10_chance_per_collision_if_the_way_in_is_free": {"rev-vdW-DF2": [0.0, 0.0, 0.0], "r²SCAN+rVV10": [0.0, 0.0, 0.0], "optB88-vdW": [0.0, 0.0, 0.0], "RPBE": [-21.6, -19.4, -17.7], "range": [21.6, 19.4, 17.7], "range_without_RPBE": [0.0, 0.0, 0.0]}}}, "in_rev-vdW-DF2": {"apart": {"MoCp(CO)2(NO)*": "Mo to 3 Mo; C to 2 Mo; O to 1 Mo; N to 2 Mo; O to 2 Mo", "MoCp(CO)(NO)*": "Mo to 4 Mo; C to 3 Mo; O to 1 Mo; N to 3 Mo; O to 2 Mo; Mo to a spectator's O", "CO*": "C to 4 Mo; O to 2 Mo"}, "along_the_path": {"before": {"eV_against_the_top_on_the_structures_mesh": -0.27, "parting_Mo1–C14_Å": 2.19, "bonded": "Mo to 4 Mo; C to 2 Mo; O to 2 Mo (×2); N to 2 Mo"}, "top": {"eV_against_the_top_on_the_structures_mesh": 0.0, "parting_Mo1–C14_Å": 2.67, "bonded": "Mo to 4 Mo; C to 3 Mo; O to 2 Mo (×2); N to 2 Mo"}, "after": {"eV_against_the_top_on_the_structures_mesh": -0.2, "parting_Mo1–C14_Å": 3.19, "bonded": "Mo to 4 Mo; C to 4 Mo; O to 2 Mo (×2); N to 2 Mo"}}, "at_the_top": {"bonds_to_the_slab_Å": {"Mo1–Mo(s)": [2.82, 2.96, 3.0, 3.16], "C14–Mo(s)": [2.03, 2.17, 2.33], "O15–Mo(s)": [2.14, 2.17], "N16–Mo(s)": [2.01, 2.08], "O17–Mo(s)": [2.19, 2.28]}, "own_bonds_Å": {"Mo1–C2": 2.3, "Mo1–C4": 2.29, "C2–C4": 1.44, "Mo1–C6": 2.33, "C4–C6": 1.43, "Mo1–C8": 2.38, "C6–C8": 1.42, "Mo1–C10": 2.34, "C2–C10": 1.42, "C8–C10": 1.43, "Mo1–C12": 2.0, "C12–O13": 1.15, "Mo1–C14": 2.67, "C14–O15": 1.32, "Mo1–N16": 2.06, "N16–O17": 1.38}, "bader_charge_e": -1.59, "bader_charges_e": {"Mo1": 1.16, "C2": -0.11, "C4": -0.14, "C6": -0.11, "C8": -0.11, "C10": -0.09, "C12": 0.84, "O13": -1.07, "C14": -0.15, "O15": -1.05, "N16": -0.65, "O17": -0.62}, "work_function_eV": {"the_layer_alone": 6.07, "with_it": 5.43}, "wavenumbers_cm-1": "248i 73 79 89 102 133 135 155 179 301 328 331 346 361 372 395 416 422 427 439 476 496 505 586 587 607 818 819 825 853 857 911 940 964 992 1005 1050 1057 1107 1226 1246 1344 1354 1406 1416 1964 3136 3142 3150 3156 3161", "to_the_nearest_spectators_Å": ["H9–O(l) 2.20", "O17–O(l) 2.40", "O15–O(l) 2.50"], "structure_Å": "Mo1 0.00 0.00 2.28; C2 0.69 -0.18 4.47; H3 1.17 0.65 4.98; C4 -0.73 -0.42 4.41; H5 -1.51 0.18 4.87; C6 -0.92 -1.63 3.67; H7 -1.88 -2.09 3.43; C8 0.35 -2.13 3.28; H9 0.55 -3.05 2.73; C10 1.34 -1.22 3.76; H11 2.41 -1.30 3.59; C12 -0.21 1.86 2.97; O13 -0.29 2.82 3.61; C14 -2.42 0.02 1.14; O15 -2.96 1.12 1.62; N16 1.80 0.36 1.35; O17 3.14 0.42 1.65; Mo(s) -1.22 -1.18 0.02; Mo(s) -1.52 1.70 0.10; Mo(s) 1.41 -1.10 -0.08; Mo(s) 1.03 1.59 -0.04; Mo(s) -4.11 -1.09 -0.03; Mo(s) -4.27 1.69 0.02; Mo(s) 4.09 -1.07 0.21; Mo(s) 3.92 1.58 -0.04; O(l) 1.02 -4.48 1.13; O(l) 5.43 0.35 0.93; O(l) -4.07 3.32 1.18"}}, "notes": ["Some of the clean face's values are from a cell of another width."], "doubts": ["Some of these results are doubtful; see the notes after them."], "notes_on_the_results": {"doubts": ["In rev-vdW-DF2 2 of 4 starts of MoCp(CO)2(NO)* on the clean face didn't stay as they were. The lowest of those became MoCpN(CO)2* + O*, 3.82 eV below the given state, which may be short-lived.", "On PET-MAD 39 of 112 starts of MoCp(CO)2(NO)* on the clean face broke up, so it may split as it lands. Its state is only the lowest that stayed whole."]}, "run_times": ["a search for a fragment's layers with the learned potential PET-MAD (137 atoms): 3,365 s on 16 vCPUs (AMD EPYC).", "anneals by molecular dynamics, and relaxations with a learned potential, and not DFT (120 atoms): 127 s on one shared H100.", "relaxations with a learned potential, and not DFT (120 atoms): 2 s on one shared H100.", "rev-vdW-DF2 relaxation of a slab in our DFT code, 5 runs (120 atoms): 97 to 181 s each on 16 vCPUs (AMD EPYC).", "rev-vdW-DF2 single point on a slab in our DFT code, with a search for lower electronic states, 3 runs (120 atoms): 42 to 709 s each on 16 vCPUs (AMD EPYC).", "a search for a fragment's poses with the learned potential PET-MAD (117 atoms): 1,291 s on 16 vCPUs (AMD EPYC).", "a search for a step's saddles with the learned potential PET-MAD, 2 runs (117 to 137 atoms): 1,773 to 2,212 s each on 16 vCPUs (AMD EPYC).", "a search for a fragment's poses among spectators with the learned potential PET-MAD (137 atoms): 1,540 s on 16 vCPUs (Intel Xeon).", "rev-vdW-DF2 search for a saddle and its ends in our DFT code, with the learned potential PET-MAD choosing the steps (137 atoms): 1,694 s on 16 vCPUs (AMD EPYC).", "r²SCAN+rVV10 single point on a slab in our DFT code, with a search for lower electronic states, 2 runs (120 to 137 atoms): 326 to 349 s each on 16 vCPUs (AMD EPYC).", "optB88-vdW single point on a slab in our DFT code, with a search for lower electronic states, 2 runs (120 to 137 atoms): 104 to 183 s each on 16 vCPUs (AMD EPYC).", "RPBE single point on a slab in our DFT code, with a search for lower electronic states, 2 runs (120 to 137 atoms): 114 to 169 s each on 16 vCPUs (AMD EPYC, Intel Xeon).", "a run of our DFT code that needed more memory (137 atoms): 565 s on 16 vCPUs (Intel Xeon).", "rev-vdW-DF2 single point on a slab in our DFT code, with a search for lower electronic states (137 atoms): 300 s on 32 vCPUs (AMD EPYC).", "rev-vdW-DF2 force constants of an adsorbate by finite differences in our DFT code, 3 runs (137 atoms): 1,136 to 3,738 s each on 16 vCPUs (AMD EPYC, Intel Xeon)."]}